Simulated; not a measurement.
{"formula": "NaCaMn2(HPO4)2(PO4)", "space_group": "C2/c", "property": "altermagnetism and spin splitting", "method": {"name": "r²SCAN+U (U = 1.7 eV on Mn)", "program": "dft", "known_error": "Its classing of a given order agreed with a second analysis for all 137 antiferromagnets in our tests, so it is as sure as the calculated order and structure."}, "notes": ["These values belong to the calculated collinear order, which may well not be the real one, and another order would have others.", "The remaining notes are on the crystal's structure and ground state.", "In our tests on oxides of divalent Mn or Ni, the gap in r²SCAN with a U was mostly too narrow, by up to 1.8 eV.", "r²SCAN+U can choose the wrong magnetic order, or give one to a crystal that really has none."], "values": {"is_altermagnet": false, "largest_spin_moment_within_a_sphere_μB": 4.27, "best_other_order_less_best_altermagnet_meV_per_magnetic_atom": -4.5}, "structure": {"cell": {"a": 12.523, "b": 12.452, "c": 6.719, "beta": 115.32}, "sites": [["Na", "4e", 0, 0.052, 0.25], ["Ca", "4e", 0, 0.7131, 0.25], ["Mn", "8f", 0.2184, 0.1631, 0.6408], ["H", "8f", 0.1265, 0.5006, 0.8008], ["P", "4e", 0, 0.3099, 0.25], ["P", "8f", 0.2133, 0.1038, 0.1149], ["O", "8f", 0.0451, 0.2373, 0.4565], ["O", "8f", 0.0984, 0.3821, 0.2411], ["O", "8f", 0.1487, 0.0021, 0.5939], ["O", "8f", 0.1527, 0.4223, 0.8402], ["O", "8f", 0.1601, 0.1691, 0.902], ["O", "8f", 0.2171, 0.1704, 0.3082]], "relaxed_in": "r²SCAN+U (U = 1.7 eV on Mn)", "starting_structure": "a measured one from the Crystallography Open Database"}, "ground_state": {"method": "r²SCAN+U", "program": "dft", "energy_above_hull_meV_per_atom": 0, "magnetic_order": "antiferromagnetic"}, "notes_on_the_results": {"notes": ["In the calculated order, spins are opposed in all of the Mn–Mn pairs at 3.19 Å. The real crystal's pattern can be another.", "It isn't an altermagnet, since a translation takes one spin's atoms to the other's, which makes the two spins' bands the same at every k-point. Of the orders that were searched, the best altermagnet lies 4.5 meV per Mn higher. That compares the best order of each sort on the structure and k-points of the search's rougher runs, and so leaves out what each gains by relaxing."]}}